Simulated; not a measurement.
{"formula": "CaAgIn5", "space_group": "P4/mmm", "property": "plasma frequency and Fermi velocity", "method": {"name": "r²SCAN", "program": "The DFT code and BoltzTraP2 26.3.1", "known_error": "In our tests on 28 metals, its plasma frequencies missed the measured ones by 13% in the median and were mostly too high, most of all in the magnets Fe and FeSn, at 1.7 and 2.6 times the measured."}, "notes": ["BoltzTraP2 interpolated the bands from 13660 irreducible k-points. The sums over the Fermi surface are at 300 K, without spin–orbit coupling. The plasma frequency is Drude's, unscreened. All electrons are taken to have one mean free path λ, which isn't calculated. Correlations that make electrons heavier are left out."], "values": {"plasma_frequency_eV": 6.53, "rms_fermi_velocity_1e5_m_per_s": 9.91, "resistivity_times_mean_free_path_1e-16_ohm_m2": 12.2, "lowest_plasma_frequency_eV": 5.7, "highest_plasma_frequency_eV": 6.91, "resistivity_times_mean_free_path_along_best_axis_1e-16_ohm_m2": 11.2, "resistivity_times_mean_free_path_along_worst_axis_1e-16_ohm_m2": 14.6}, "structure": {"cell": {"a": 4.834, "c": 7.504}, "sites": [["Ca", "1a", 0, 0, 0], ["Ag", "1b", 0, 0, 0.5], ["In", "1c", 0.5, 0.5, 0], ["In", "4i", 0, 0.5, 0.2919]], "relaxed_in": "r²SCAN", "starting_structure": "a calculated one from the Alexandria database"}, "ground_state": {"method": "r²SCAN", "program": "dft", "energy_above_hull_meV_per_atom": 26, "magnetic_order": "none"}, "notes_on_the_results": {"notes": ["The plasma frequency is 6.91 eV in the ab plane and 5.70 along c, with a root mean square of 6.53. On their own k-mesh, these sums have 0.42 states per eV and atom at the Fermi level.", "The resistivity times λ is 11.2 × 10⁻¹⁶ Ω m² in the ab plane and 14.6 along c, with a harmonic mean of 12.2."]}, "run_times": {"this_property": ["r²SCAN single point with band energies, 2 runs (7 atoms, 256 k-points): 12 s (bands at 50 k-points) and 16 s (bands at 126 k-points) on 4 vCPUs (AMD EPYC).", "r²SCAN single point with band energies, 18 runs (7 atoms, 256 k-points): from 8 s (bands at 292 k-points) to 40 s (bands at 2,277 k-points) on 16 vCPUs (AMD EPYC), summing to 6.1 min.", "BoltzTraP2, band interpolation and Boltzmann transport, 5 runs (7 atoms, 4 bands): from 13 s (50 irreducible k-points) to 45 s (1,890 irreducible k-points) on 4 vCPUs (AMD EPYC), summing to 1.8 min.", "BoltzTraP2, band interpolation and Boltzmann transport, 2 runs (7 atoms, 4 bands): 2.8 min (5,010 irreducible k-points) and 22 min (13,660 irreducible k-points) on 32 vCPUs (AMD EPYC).", "Together these used 15 vCPU-hours."]}}